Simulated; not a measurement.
{"formula": "NaLi6IrO6", "space_group": "C2/m", "property": "magnetic ground state among collinear orders", "method": {"name": "r²SCAN", "program": "dft", "known_error": "On insulators without a U in our tests, it told rightly whether a magnet has a net moment or is an antiferromagnet in 124 of 135, missed measured ordered moments by 0.4 μB on average, and gave an order to 9 of 22 that really have none. Its competing phases and elements may have used any of our builds. Put on one zero, their energies agreed within 0.13 meV per atom in nine of ten, but about one magnetic run in fifty ended in another state."}, "notes": ["The moments are spins alone, and a site's is that within a sphere whose radius is about 0.4 of its atom's shortest bond. That holds only a third to three quarters of a 4d or 5d ion's spin.", "A label such as O1 counts that element's sites, in the structure's order.", "The values with spin–orbit coupling rest on a further run, with no atom moved and the spins started along c. All the others leave it out.", "The magnetic orders were compared without spin–orbit coupling, which is strong on Ir, and can change which is lowest."], "caution": "Some of these results are doubtful; see the notes after them.", "structure": {"cell": {"a": 5.828, "b": 8.748, "c": 5.15, "beta": 100.94}, "sites": [["Na", "2a", 0, 0, 0], ["Li", "4h", 0, 0.1672, 0.5], ["Li", "8j", 0.1639, 0.3299, 0.1436], ["Ir", "2d", 0, 0.5, 0.5], ["O", "4i", 0.2215, 0, 0.6544], ["O", "8j", 0.136, 0.3347, 0.7601]], "relaxed_in": "r²SCAN", "starting_structure": "a calculated one, made by putting other elements into a structure from the Materials Project or the Crystallography Open Database and relaxing it with the learned potential PET-OMat"}, "values": {"magnetic_order": "antiferromagnetic", "kind_of_order_is_decided_in_this_method": true, "net_moment_μB_per_formula_unit": 0.0, "site_moments_μB": {"Ir": [0.86, -0.86], "O1": [0.18, -0.18], "O2": [0.06, -0.06]}, "with_spin_orbit": {"sizes_of_spin_moments_μB": {"Ir": 0.77, "O": {"from": 0.05, "to": 0.16}}}, "without_it_on_the_same_k_points": {"sizes_of_spin_moments_μB": {"Ir": 0.86, "O": {"from": 0.05, "to": 0.18}}}, "list_of_orders_from_another_structure_or_filling": [{"order": "the ground state's order (spins opposed in none of the Ir–Ir pairs at 5.15 Å and half at 5.26 Å)", "energy_meV_per_magnetic_atom": -1.3}, {"order": "parallel spins", "energy_meV_per_magnetic_atom": 0}, {"order": "spins opposed in all of the Ir–Ir pairs at 5.15 Å and none at 5.26 Å", "energy_meV_per_magnetic_atom": 2.0}, {"order": "spins opposed in none of the Ir–Ir pairs at 5.15 Å and all at 5.26 Å", "energy_meV_per_magnetic_atom": 4.5}]}, "ground_state": {"method": "r²SCAN", "program": "dft", "energy_above_hull_meV_per_atom": 34}, "notes_on_the_results": {"notes": ["By their coarse meshes of k-points, the list's energies can be several meV off.", "The runs in the list of orders had another structure, spin state or filling of the orbitals than the ground state, so their energies don't measure the coupling of its spins.", "The crystal's relaxation began in space group R-3m with 14 atoms in the primitive cell, and didn't keep that symmetry.", "Spins are parallel out to 5.15 Å, and opposed in half of the Ir–Ir pairs at 5.26 Å and in all at 5.83 Å. The spins form alternating (1 −1 0) layers, 4.8 Å apart.", "This is the lowest state found from 13 collinear starts. The list's distances and energies, per Ir, are from rougher runs with fewer k-points, on one structure close to the final one. With the two compared states relaxed and with the full k-points, this state lies 1.3 meV per Ir below parallel spins. The list leaves out further states, from +8.3 up.", "The starting structure's symmetry leaves electrons in a partly filled degenerate level, so strains that split it were tried too, and led to this state.", "Parallel spins gain 112 meV per Ir on leaving the crystal's symmetry, under which the electrons share a degenerate level's orbitals equally. That comes from filling some of those orbitals rather than others, together with the distortion, and mostly from the filling if the atoms hardly move. The comparison of the orders allows for it.", "Without a U, the gap in r²SCAN of a compound with moments on an open d shell can be several times too narrow.", "By the formula's charges, its Ir has four 5d electrons, and in an octahedron spin–orbit coupling usually leaves such an ion with no moment (J = 0). So the real crystal may well have no moments on Ir, and no order of them. In our tests K₂OsBr₆ and Ba₂YIrO₆ kept their moments even with the coupling, though both are really non-magnetic (Warzanowski et al., doi:10.1103/PhysRevB.108.125120, 2023; and Hammerath et al., arXiv:1707.06027, 2017)."]}}